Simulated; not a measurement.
{"what": "Modifying a surface, as before an etch: added H, on bare Ir(100)", "coverage": "24 H atoms in the cell, which is 20.4 per nm², or 3/2 for each (1×1) cell of the unreconstructed face", "series": "The coverage changes, through 1, 4, 8, 12, 16, 24 and 32 in the cell.", "method": "Plane-wave PAW DFT in our DFT code, with a smooth cutoff centred on 570 eV, a Γ-centred 3×3 mesh, a dipole correction, and Gaussian smearing of 0.2 eV, extrapolated to zero. Slabs and gases were relaxed in r²SCAN+rVV10. RPBE and rev-vdW-DF2 are single points on the r²SCAN+rVV10 structures and lattice, and of those only rev-vdW-DF2 has dispersion. The cell keeps the untreated lattice, so a modified layer can be strained. Energies have no zero-point, thermal or spin–orbit terms, and none is a barrier. Each slab's energy had a search for lower electronic states, spin-polarised ones included. Each gas is the lowest of a few shapes, in each functional's own lowest spin, which needn't be the measured ground state.", "starting_surface": "Ir₈₀, over 117.6 Å². The slab was cut from the bulk crystal, with 5 atomic layers. The lowest 2 are held at the bulk's places. It lacks any reconstruction that needs a larger cell or another number of atoms, which the real clean face can have.", "search": "Basin hopping with short anneals, on the learned potentials PET-MAD-XS and PET-MAD-S (1.6), which have no spin, tried 24,653 structures, with the added atoms on the surface, in its bonds and beneath it. The lowest structures with other added elements were also tried here, first on a learned potential. The surface's own atoms could move, but none was added or lost. A structure didn't count if a molecule had come off (but for a hydride that hydrogen bonds hold), if two like added atoms had bonded, if one lay among the held atoms, or if it stood over 6 Å above the starting top. DFT calculated 16 of them and relaxed 6, with PET-MAD-S choosing the optimiser's steps. DFT ranked them without spin, apart from the few that had a search for lower states. The lowest in this cell needn't be the real surface's form, nor one that it can reach.", "known_errors": "This kind's check against measurements passed for structures, and missed for energies and levels. In r²SCAN+rVV10, 25 bond lengths of adatoms on metals, Si and Ge were off by a mean 1.3% (0.03 Å), and the commonest site was right in all 30 layers, though for I on Ni(100) the lowest structure was a rebuilt one, and not the measured overlayer. It overbound H, O, Cl and I on metals by a mean 12% of the bond to the free atom (0.41 eV in 14 cases, against a mark of 8%), and by 28% in the four with a halogen. On those 14, rev-vdW-DF2 erred by 12% and RPBE by 5%. They take the lowest calculated coverage, which can be below the measured one. In r²SCAN+rVV10, eight changes of a work function, ionisation energy or electron affinity were off by a mean 38% (0.51 eV, against a mark of 25%), and 11 of 12 measured signs were right. The largest error was 87% (2.6 eV), for O on diamond, where the search found a rebuilt layer that the real surface needn't have. Against nine measured enthalpies of reactions among main-group gases, the bare electronic energies were off by a mean 2% (0.16 eV) in r²SCAN+rVV10, 8% in RPBE, 5% in rev-vdW-DF2 and 2% in HSE06. Against four of tungsten's fluorides, which also lack spin–orbit coupling, r²SCAN+rVV10 overbound by a mean 7% (0.9 eV). Removal energies haven't been checked against measurements, and aren't etch rates. They can jump by several eV between coverages, with how well the hole heals. Of about 1,600 whose remaining atoms another calculation also reached, a fifth were over 10% lower with the rest in its lowest known form. RPBE's removal energies can be far below the others'. In one test each on Si, TiN and HfO₂, relaxing the slabs in RPBE at its own volume raised them by 1, 5 and 19% (up to 0.65 eV), which closed under a fifth of that difference. A second search, twice as hard and from another seed, ended over 0.05 eV a cell above or below the first in 3 of 78 plain overlayers, and in 33 of 76 rebuilt layers. Those 33 differed by a median 3% of the mean reaction energy (0.04 eV), and four by over 10%. On the same structures and one k-point, VASP differed from our DFT code by a mean 0.7% in both 173 reaction energies (0.01 eV) and 100 removal energies (0.03 eV).", "lowest_structure_in_r²SCAN+rVV10": "The added atoms lie on the surface, and break none of its back bonds.", "reaction_energies_eV (negative is downhill)": [{"reaction": "1/2 H₂(g) → H(surface)", "mean_from_the_starting_surface": {"r²SCAN+rVV10": -0.71, "RPBE": -0.42, "rev-vdW-DF2": -0.56}, "methods_on_its_sign": "they agree", "mean_from_16_to_24_in_the_cell": {"r²SCAN+rVV10": -0.47, "RPBE": -0.2, "rev-vdW-DF2": -0.34}}, {"reaction": "H(g) → H(surface)", "mean_from_the_starting_surface": {"r²SCAN+rVV10": -3.04, "RPBE": -2.71, "rev-vdW-DF2": -2.99}, "methods_on_its_sign": "they agree"}], "taking_off_an_atom": {"about": "The energy to take one atom of the surface into the gas, alone or with ligands from within 5 Å. PET-MAD-S ranked up to 12 unlike atoms that have enough within that reach, mostly with only their own and the nearest others, and DFT relaxed what the easiest of those left behind. That had no further search, so each value is an upper bound on its reaction's energy in this cell. A lone atom was taken from a modified site. Bonds and moves are net changes, since a like atom can drop into the hole. Only these products were tried.", "from_this_surface": [{"leaves_as": "Ir(g)", "its_unpaired_electrons_in_r²SCAN+rVV10": 3, "energy_eV": {"r²SCAN+rVV10": 8.84, "RPBE": 7.49, "rev-vdW-DF2": 8.85}, "methods_on_the_sign": "they agree", "bonds_cut": {"Ir–Ir": 8, "Ir–H": 3}, "atoms_tried": 1, "largest_move_of_the_rest_Å": 0.3}], "from_the_starting_surface": [{"leaves_as": "Ir(g)", "its_unpaired_electrons_in_r²SCAN+rVV10": 3, "energy_eV": {"r²SCAN+rVV10": 8.32, "RPBE": 7.08, "rev-vdW-DF2": 8.44}, "methods_on_the_sign": "they agree", "bonds_cut": {"Ir–Ir": 8}, "atoms_tried": 1, "largest_move_of_the_rest_Å": 0.06}]}, "the_modified_layer": {"about": "All in r²SCAN+rVV10, as means over each group. For the surface's own atoms, two numbers are the values before and after the modification. Bonds are judged by distance. A back bond joins two of the starting surface's atoms, other than H and terminal groups, and counts as broken once it's 25% longer or another atom has gone into it. ICOHP (more negative for a stronger covalent bond, and not a bond energy) and the bond order ICOBI come from our DFT code's own, still provisional projection, and compare only between bonds of the same elements. Bader's charges are left out where their basins are in doubt. Löwdin's depend on the projection, and show only trends.", "added_atoms": [{"atoms": "24 H, bonded to 2 Ir", "height_over_those_Å": 1.11, "Bader_charge_e": -0.1, "Löwdin_charge_e": -0.12, "H–Ir": {"length_Å": 1.765, "ICOHP_eV": -2.2, "ICOBI": 0.31}}], "lowest_and_highest_added_atom_over_the_starting_top_Å": [1.15, 1.2], "mean_distance_to_the_nearest_like_added_atom_Å": {"H": 2.08}, "the_surface's_atoms": [{"atoms": "16 Ir, bonded to 3 H of the added atoms", "rise_Å": 0.07, "Bader_charge_e": [-0.06, 0.14], "change_of_Löwdin_charge_e": 0.18, "back_bonds_an_atom": {"before": 8.0, "kept": 8.0}, "kept_back_bonds": {"to": "Ir", "length_Å": [2.673, 2.704], "ICOHP_eV": [-1.62, -1.35], "ICOBI": [0.297, 0.224]}}], "broken_back_bonds_in_the_cell": 0}, "levels_eV": {"work_function_before_and_after": {"r²SCAN+rVV10": [5.73, 5.17], "RPBE": [5.4, 4.91], "rev-vdW-DF2": [5.8, 5.23]}, "its_change": {"r²SCAN+rVV10": -0.56, "RPBE": -0.49, "rev-vdW-DF2": -0.58}}, "other_structures": {"others_that_r²SCAN+rVV10_relaxed_to_within_0.01_to_0.2_eV_a_cell": 0, "some_with_other_sites_or_bonds (which needn't be the next lowest)": [{"r²SCAN+rVV10_energy_above_this_one_eV_a_cell": 2.06, "added_atoms": "22 H bonded to 2 Ir; 2 H bonded to 1 Ir. Broken bonds of the surface's own: 4."}]}, "structure": {"about": "Relaxed in r²SCAN+rVV10, in Cartesian Å, and without its 32 deepest atoms.", "cell": [[10.844, 0.0, 0.0], [0.0, 10.844, 0.0], [0.0, 0.0, 27.0]], "added": ["H 8.13 6.55 10.78", "H 8.13 9.71 10.78", "H 5.42 6.56 10.78", "H 10.84 4.29 10.78", "H 8.13 1.13 10.78", "H 5.42 1.13 10.78", "H 0.00 1.13 10.78", "H 2.71 6.55 10.78", "H 0.00 6.55 10.78", "H 8.13 4.29 10.78", "H 5.42 4.29 10.78", "H 5.42 9.71 10.78", "H 2.71 1.13 10.78", "H 10.84 9.71 10.78", "H 2.71 4.29 10.78", "H 2.71 9.71 10.78", "H 4.07 8.13 10.73", "H 6.78 8.13 10.73", "H 9.49 8.13 10.73", "H 9.49 2.71 10.73", "H 4.07 2.71 10.73", "H 1.36 8.13 10.73", "H 1.36 2.71 10.73", "H 6.78 2.71 10.73"], "others": ["Ir 6.78 6.75 9.66", "Ir 1.36 6.75 9.66", "Ir 4.07 1.33 9.66", "Ir 9.49 1.33 9.65", "Ir 9.49 9.52 9.65", "Ir 9.49 4.09 9.65", "Ir 4.07 9.52 9.65", "Ir 6.78 4.09 9.65", "Ir 4.07 6.75 9.65", "Ir 1.36 4.09 9.65", "Ir 4.07 4.09 9.65", "Ir 6.78 9.52 9.65", "Ir 6.78 1.33 9.65", "Ir 9.49 6.75 9.65", "Ir 1.36 9.52 9.65", "Ir 1.36 1.33 9.65", "Ir 5.42 8.13 7.77", "Ir 5.42 2.71 7.77", "Ir 8.13 8.13 7.77", "Ir 8.13 2.71 7.77", "Ir 10.84 8.13 7.77", "Ir 2.71 8.13 7.77", "Ir 2.71 2.71 7.77", "Ir 10.84 2.71 7.77", "Ir 5.42 5.42 7.75", "Ir 8.13 5.42 7.75", "Ir 2.71 5.42 7.75", "Ir 10.84 5.42 7.75", "Ir 5.42 10.84 7.75", "Ir 8.13 10.84 7.75", "Ir 10.84 10.84 7.75", "Ir 2.71 10.84 7.75", "Ir 4.07 1.36 5.84", "Ir 9.49 4.06 5.84", "Ir 1.36 4.06 5.84", "Ir 1.36 1.36 5.84", "Ir 4.07 4.06 5.84", "Ir 4.07 6.78 5.84", "Ir 6.78 4.06 5.84", "Ir 6.78 6.78 5.84", "Ir 6.78 9.48 5.84", "Ir 6.78 1.36 5.84", "Ir 1.36 9.48 5.84", "Ir 4.07 9.48 5.84", "Ir 9.49 6.78 5.84", "Ir 9.49 9.48 5.84", "Ir 9.49 1.36 5.84", "Ir 1.36 6.78 5.84"]}, "run_times": ["r²SCAN+rVV10 relaxation of the starting surface in our DFT code, with other functionals' single points (80 atoms): 6,289 s on 16 vCPUs (Intel Xeon).", "r²SCAN+rVV10 relaxations of a gas in our DFT code, with other functionals' single points, 3 runs (1 to 2 atoms): 29 to 1,211 s each on 8 vCPUs (AMD EPYC).", "relaxations with the treatment undone, on the learned potential PET-MAD-S (1.6): 18 s on 32 vCPUs (AMD EPYC 9755).", "r²SCAN+rVV10 relaxations of the surfaces that products leave behind, in our DFT code, with other functionals' single points, 2 runs (79 to 103 atoms): 1,375 to 4,670 s each on 32 vCPUs (Intel Xeon).", "basin hopping on the learned potentials PET-MAD-XS and PET-MAD-S (1.6), 2 runs (104 atoms): 1,930 to 2,080 s each on 16 vCPUs (Intel Xeon).", "r²SCAN+rVV10 relaxations of a coverage's candidates in our DFT code, with other functionals' single points (104 atoms): 10,257 s on 32 vCPUs (Intel Xeon).", "relaxations with a learned potential, and not DFT (104 atoms): 1 s on one shared H100."]}